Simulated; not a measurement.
{"formula": "Ti3Ni2Rh", "space_group": "P4/mmm", "property": "Bader charges", "method": {"name": "r²SCAN, with Bader's analysis of the density", "program": "our DFT code", "known_error": "In our tests on over 100 crystals, our DFT code's and VASP's mean charges of an element differed by 0.01 e in the median, and by about 0.3 e at most, in perchlorates, where our DFT code's match a calculation with all the electrons."}, "notes": ["Sites are numbered by element in the order of the structure's list, and are given only where an element's atoms differ by 0.05 e or more.", "A Bader charge is not an oxidation state: in a salt it's usually smaller, and in an alloy it also counts how the atoms share the space.", "Our own script averages the atoms' charges, and gives any maximum of the density on a bond between two like atoms of a non-metal or metalloid to those atoms.", "Electrons between the atoms, as in an electride, count as an atom's unless the density has a maximum there.", "The remaining notes are on the crystal's structure and ground state.", "r²SCAN can give a metal moments that are too large, or that the real one lacks, and can choose the wrong order."], "caution": "The crystal's structure or ground state is in some doubt; see the notes after the results.", "values": {"mean_charges_e": {"Ti": 1.35, "Ni": -1.32, "Rh": -1.42}, "charges_of_unlike_sites_e": {"Ti1": 1.25, "Ti2": 1.4}, "mean_basin_volumes_Å3": {"Ti": 10.1, "Ni": 16.9, "Rh": 19.5}}, "structure": {"cell": {"a": 2.994, "c": 9.31}, "sites": [["Ti", "1a", 0, 0, 0], ["Ti", "2g", 0, 0, 0.3244], ["Ni", "2h", 0.5, 0.5, 0.1813], ["Rh", "1d", 0.5, 0.5, 0.5]], "relaxed_in": "r²SCAN", "starting_structure": "a calculated one from the Alexandria database"}, "ground_state": {"method": "r²SCAN", "program": "our DFT code", "energy_above_hull_meV_per_atom": 66, "magnetic_order": "ferromagnetic", "kind_of_order_is_decided_in_this_method": false}, "notes_on_the_results": {"notes": ["The remaining notes are on the crystal's structure and ground state.", "The magnetic order is undecided, since the lowest states are too close to rank with confidence."]}, "run_times": {"this_property": ["Our DFT code, r²SCAN single point with Bader charges (6 atoms, 1,152 k-points, spin-polarised): 94 s on 4 vCPUs (Intel Xeon)."]}}